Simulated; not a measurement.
{"formula": "Ca8Ag2Al", "space_group": "C2/m", "property": "electric field gradients and quadrupole couplings", "method": {"name": "r²SCAN", "program": "dft", "known_error": "In our tests on 74 crystals, 83 quadrupole couplings of various elements lay typically 10% from the measured ones, and within 25% four times in five, though small ones can be far off."}, "notes": ["The gradients are for atoms at rest. Vzz is the tensor's principal value of largest size. A coupling is the size of eQVzz/h, for the isotope's tabulated quadrupole moment Q (Stone, IAEA, INDC(NDS)-0833, 2021). A site's number counts its element's sites in the structure's order."], "caution": "Some of these results are doubtful; see the notes after them.", "values": {"sites": {"Ca1": {"Vzz_1e21_V_per_m2": 2.63, "asymmetry": 0.08, "isotope": "43Ca", "quadrupole_coupling_size_MHz": 2.6, "highest_NQR_line_MHz": 0.556}, "Ca2": {"Vzz_1e21_V_per_m2": 2.16, "asymmetry": 0.89, "isotope": "43Ca", "quadrupole_coupling_size_MHz": 2.13, "highest_NQR_line_MHz": 0.418}, "Ca3": {"Vzz_1e21_V_per_m2": 1.41, "asymmetry": 0.9, "isotope": "43Ca", "quadrupole_coupling_size_MHz": 1.39, "highest_NQR_line_MHz": 0.272}, "Ag": {"Vzz_1e21_V_per_m2": -1.11, "asymmetry": 0.44}, "Al": {"Vzz_1e21_V_per_m2": 0.59, "asymmetry": 0.03, "Vzz_axis": "along c", "isotope": "27Al", "quadrupole_coupling_size_MHz": 2.09, "highest_NQR_line_MHz": 0.626}}}, "structure": {"cell": {"a": 9.384, "b": 13.933, "c": 5.759, "beta": 105.05}, "sites": [["Ca", "4g", 0, 0.2355, 0], ["Ca", "4i", 0.3694, 0, 0.1829], ["Ca", "8j", 0.1943, 0.1272, 0.5861], ["Ag", "4h", 0, 0.317, 0.5], ["Al", "2a", 0, 0, 0]], "relaxed_in": "r²SCAN", "starting_structure": "a calculated one from the Alexandria database"}, "ground_state": {"method": "r²SCAN", "program": "dft", "energy_above_hull_meV_per_atom": 72, "magnetic_order": "none"}, "notes_on_the_results": {"notes": ["By Löwdin's projections, Al's p orbital along the axis of Vzz holds 1.00 electrons, and the two across it 1.02 each on average. These counts move charge from anions to cations, so they compare only between sites with like neighbours, and to about 0.03 electron. In our tests an imbalance of under 0.2 electron followed the gradient poorly.", "At Ca1, Ca2, Ca3 and Ag, a coarser mesh of k-points may change the gradient by up to a quarter, or by 0.04 × 10²¹ V/m² where it is small.", "Where the asymmetry is near 1, Vzz's sign and axis say little."]}, "run_times": {"this_property": ["r²SCAN single point with electric field gradients, 2 runs (11 atoms): 12 s (270 k-points) and 25 s (588 k-points) on 16 vCPUs (AMD EPYC).", "r²SCAN single point (11 atoms, 270 k-points): 21 s on 16 vCPUs (AMD EPYC).", "Together these used 15 vCPU-minutes."]}}